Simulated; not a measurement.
{"formula": "GaAlO3", "space_group": "R32", "property": "point defect", "of": {"defect": "N on O's site", "site": ["O", "9e", 0.7055, 0, 0.5]}, "method": {"name": "HSE06 supercell at one k-point, with the atoms relaxed from where r²SCAN left them after a search in PBEsol, and corrected for its size, with r²SCAN's changes of energy in a larger supercell of 190 atoms", "program": "VASP 6.6.1, with our DFT code for the band gap and the permittivities, and pydefect 0.10.1 for the correction", "known_error": "Only two deep acceptors' levels were checked, which were 0.06 and 0.13 eV deeper than measured; those tests had no larger supercell and no relaxation in the hybrid."}, "notes": ["The remaining notes are on the crystal's structure and ground state.", "The gap in r²SCAN is typically 20 to 30% too narrow, by our tests."], "caution": "Some of these results are doubtful; see the notes after them.", "structure": {"cell": {"a": 4.876, "c": 13.212}, "sites": [["Ga", "6c", 0, 0, 0.1043], ["Al", "6c", 0, 0, 0.3971], ["O", "9d", 0.3165, 0, 0], ["O", "9e", 0.7055, 0, 0.5]], "relaxed_in": "r²SCAN", "starting_structure": "an ordered model of a disordered alloy, made by putting other elements into a structure from the Materials Project or the Crystallography Open Database and relaxing it with the learned potential PET-OMat"}, "values": {"host_band_gap_eV": 6.03, "stable_charges": [3, 1, 0, -1], "further_charges_may_be_stable": true, "transition_levels": [{"charges": "+3/+1", "above_valence_band_eV": 1.27, "below_conduction_band_eV": 4.77}, {"charges": "+1/0", "above_valence_band_eV": 1.49, "below_conduction_band_eV": 4.54}, {"charges": "0/-1", "above_valence_band_eV": 2.44, "below_conduction_band_eV": 3.59}], "capture_of_a_carrier": {"charge_before": 0, "captures": "electron", "zero_phonon_line_eV": 3.59, "relaxation_energy_eV": 1.41, "mean_phonon_energy_meV": 68, "huang_rhys_factor": 20.9, "classical_barrier_to_nonradiative_capture_eV": 0.84, "emission_peak_if_radiative_eV": 2.18, "emission_width_at_300_K_eV": 0.78}}, "ground_state": {"method": "r²SCAN", "program": "our DFT code", "energy_above_hull_meV_per_atom": 20, "magnetic_order": "none"}, "notes_on_the_results": {"notes": ["Charges from +3 to −1 were calculated, in a supercell of 80 atoms whose images lie 9.8 Å apart. There, at one mean-value k-point, away from Γ, VASP relaxed 52 defect structures with PBEsol, and then, with r²SCAN, the best at each charge that the defect held. A relaxation stops, often at its first step in the second functional, once it is predicted to gain under 4 meV more in the first or 8 meV in the second, and that gain is counted. One that runs out of steps may have up to 50 meV left. The size correction (after Kumagai and Oba) uses a static permittivity of 10.7 to 14.9 by axis. Each of two sites of O had its own search through the charges. The numbers here are for the site O2, on which the defect costs least in r²SCAN, to within 0.05 eV, at a charge of 0.", "VASP then relaxed the perfect cell and five of the defect's structures in HSE06, on the same lattice. The perfect cell's atoms hardly moved. The valence-band top is the perfect cell's highest level, moved by r²SCAN's step from its k-point to the true top. The gap of 6.03 eV is HSE06's by our DFT code on r²SCAN's structure, plus the 0.01 eV by which relaxing widened it at the cell's k-point.", "With r²SCAN, VASP also relaxed the states that are stable or nearly so in a larger supercell, of 190 atoms whose images lie 13.0 Å apart, and corrected them likewise. That changed their energies by +0.08 eV at +3, +0.06 eV at +2, +0.03 eV at +1, 0.00 eV at 0 and −0.02 eV at −1. HSE06 wasn't run in that cell, and its energies at those charges are given the same changes.", "As the Fermi level rises through the gap, the defect's charge goes from +3 to +1, then 0, then −1. (+3/+1) lies 1.27 eV above the valence-band top and 4.77 eV below the conduction-band bottom. It takes more than one electron at once, but there the charge +2 lies 0.06 eV higher, so near that a negative U isn't shown. (+1/0) lies 1.49 eV above the valence-band top and 4.54 eV below the conduction-band bottom. (0/−1) lies 2.44 eV above the valence-band top and 3.59 eV below the conduction-band bottom.", "Counting from the valence-band top, the study from r²SCAN's energies, in HSE06's gap of 6.02 eV on r²SCAN's structure, has (+3/+2) at 1.07 eV; (+2/+1) at 1.27 eV; (+1/0) at 1.31 eV; (0/−1) at 2.61 eV.", "At a charge of −1, it has 2 Ga at 1.84 Å and 2 Al at 1.91 Å, where O had 2 Ga at 1.91 Å and 2 Al at 1.98 Å. At a charge of 0, with one unpaired electron and 77% of the atoms' spin on one N, it has 2 Ga at 1.91 Å and 2 Al at 2.05 Å, where O had 2 Ga at 1.91 Å and 2 Al at 1.98 Å. At a charge of +1, it has 1 O at 1.59 Å, 2 Ga at 1.93 to 1.97 Å and 1 Al at 1.97 Å, where O had 2 Ga at 1.91 Å and 2 Al at 1.98 Å (of which 1 Al is now 2.38 Å away), and lies 0.4 Å off the site, and one O atom has moved 0.8 Å towards the defect's site. At a charge of +3, it has 2 O at 1.46 Å and 2 Ga at 2.07 to 2.11 Å, where O had 2 Ga at 1.91 Å and 2 Al at 1.98 Å (of which 2 Al are now 2.39 to 3.35 Å away), and lies 1.2 Å off the site.", "The defect's own relaxation in HSE06 gained 0.03 eV at +3, 0.03 eV at +2, 0.01 eV at +1, 0.01 eV at 0 and 0.01 eV at −1.", "At a charge of 0 the defect can capture an electron from the conduction-band bottom, which frees 3.59 eV. The atoms then move, by 2.0 amu^½ Å in mass-weighted distance, and give 1.41 eV to phonons, so the emission peaks at 2.18 eV. Of that relaxation, 0.46 eV is the correction for the cell's size, mostly for the ions' polarisation beyond it. The motion and its forces are only those within the cell. By the forces that set off that motion, the phonons' mean energy is 68 meV, and so the Huang–Rhys factor is 21. That makes the band 0.73 eV wide at half its height in the cold, and 0.78 eV at 300 K. The two states' parabolas cross 0.84 eV up, which is the classical barrier to capture without light. Any error in HSE06's gap passes into these energies. Stiff modes rule the phonons' mean energy, so the Huang–Rhys factor is a lower bound. In our one test, HSE06 put the emission of C in GaN 0.6 eV too low.", "The levels on the other site are only for information, and are from r²SCAN's energies in the first supercell, counted from HSE06's valence-band top. On O1 it costs 0.16 eV more in mid-gap, and has (+3/+2) at 0.96 eV; (+2/0) at 1.26 eV; (0/−1) at 2.69 eV.", "No charge more positive than +3 was calculated, though it may reach one, so a level may be missing. Only the nearest neighbours are listed, so longer bonds may be left out. An element's sites are numbered in the order in which the structure lists them.", "HSE06 often makes so wide a gap too narrow, by a few tenths of an eV or, in the widest, by over 2 eV, so levels may lie further from one edge or both than is given, and one just inside the true gap may be missed."]}, "run_times": {"this_property": ["Our DFT code, r²SCAN single point (10 atoms, 100 k-points): 5 s on 4 vCPUs (AMD EPYC).", "Our DFT code, HSE06 single point with band energies (10 atoms, 4×4×4 k-mesh, bands at 3 k-points): 18 s on 16 vCPUs (AMD EPYC).", "Our DFT code, r²SCAN single point with band energies (10 atoms, 6×6×6 k-mesh, bands at 4 k-points): 8 s on 4 vCPUs (AMD EPYC).", "Our DFT code, r²SCAN DFPT Γ-point phonons, permittivity and Born charges with their ground state (10 atoms, 100 k-points, further k-points of its own for the field's response): 11 s on 16 vCPUs (AMD EPYC).", "pydefect, finite-size charge corrections, 63 runs: 1 to 3 s each on 4 vCPUs (AMD EPYC), summing to 2.4 min.", "Its runs, timed or not, include those on the perfect crystal, and the semilocal search for the defect's structures."]}}